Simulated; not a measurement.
{"film": "CuAl2", "face": "θ-CuAl₂(101)", "precursor": "Cu(P(CH3)3)Cp", "co_reactants": ["Al(CH3)2Cl", "H2"], "abbreviations": {"CpH": "cyclopentadiene, C5H6", "Cp": "cyclopentadienyl, C5H5"}, "about": "A calculated cycle of thermal atomic layer deposition (ALD), in growth on one face of the film itself, so it says nothing of nucleation on another material. Its values are calculated, and use a measurement only where they say so. The precursor and the process may never have been tried, and volatility wasn't calculated. * marks an adsorbed species, (g) a gas and (s) a solid. Formulas show which atoms are joined, and no multiple bonds.", "caveat": "In rev-vdW-DF2's tests of this slab with Cl, CO and an adatom, a finer k-mesh than the energies' moved an energy of adsorption by up to 0.03 eV (2.5%), a wider cell (where the site was the same) by 0.01 eV (1.1%), and more held layers by 0.11 eV (10.4%), where the percentages are of those energies' mean size. By rev-vdW-DF2's static energies this ending would take up more Al even at the film's Al-poor limit, so a lone fragment here binds to a face that would probably be partly covered. The film is taken to be this form of the crystal, though it may grow in another, or be amorphous.", "series": ["Thermal ALD on θ-CuAl₂(101) with Al(CH3)2Cl and then H2, in which the metal's precursor changes", "Thermal ALD on θ-CuAl₂(101) from Cu(P(CH3)3)Cp, in which the co-reactant changes", "Thermal ALD from Cu(P(CH3)3)Cp and Al(CH3)2Cl and then H2, in which the film or its face changes"], "conditions": "Cu(P(CH3)3)Cp at 10 Pa for 2 s, then Al(CH3)2Cl at 100 Pa for 10 s, then H2 at 100 Pa for 10 s, each followed by 5 s in vacuum. Single Al(CH3)2Cl units are in equilibrium with larger molecules, which are taken to land as such units with no barrier.", "method": {"slab": "The slab was cut from the crystal at rev-vdW-DF2's lattice (a = 6.044, c = 4.870 Å), and is 6.3 Å thick, with its lowest 42% of atoms held and Al and Cu outermost. In rev-vdW-DF2 its surface energy is 20% above that of the lowest face that was tried, (001), at chemical potentials midway between those of the film's equilibria with its two neighbouring solids.", "dft": "Plane-wave PAW DFT in our DFT code. Each adsorbed fragment and each step was calculated alone on a slab about 11 to 14 Å wide. Learned potentials proposed poses and paths, and rev-vdW-DF2 gave the structures and the adsorbates' harmonic vibrations. r²SCAN+rVV10, optB88-vdW and RPBE are single points on those. optB88-vdW is close kin to rev-vdW-DF2, so their agreement shows little. RPBE has no dispersion, and can leave a molecule unbound on those structures, which acts as a false barrier to its landing, so its kinetics means little for bulky precursors.", "network": "The steps were listed by rule: the loss of each ligand, the scissions of small fragments, chosen transfers of H and of ligands, and the ways to volatile products. A step outside that list may be faster. A metal complex or silane that any of our cycles doses is taken only in the pose in which it lands, even where a step makes it on the face. Some have a form that is lower by 0.2 to about 2 eV, so such a step can be far too slow. A larger ligand breaks down only by the one or two routes that a rough search with the learned potential PET-MAD found easiest, and takes H in one order. That choice matters: for one Ru precursor, adding other cycles' carbon fragments cut the growth 7 to 600 times, and the precursor's own deposition thousands of times. The co-reactant by itself runs on all this cycle's steps, which depend on the precursor's ligands, so its own deposit, and whether growth counts as self-limited, can differ greatly between cycles on one face.", "rates": "Harmonic transition-state theory, on the adsorbates' own modes less a saddle's lowest, with those under 50 cm⁻¹ raised to that, and ideal gases with their full entropy. There's no tunnelling, and equivalent paths count once. Diffusion and a molecule's landing in its adsorbed state are assumed to have no barrier. An atom joins or leaves a solid, with no barrier, as a bare adatom. On a flat face a lone one usually lies well above the solid, so the last ligand may leave more easily at a real step or island. A metal atom can also do so with one of the face's O, as at a kink, and in a further run with one halogen. Either can give etching, which may or may not be real. Where DFT's layers of a compound film's own elements, or of Al or Zn, gather into islands, atoms also pass straight between those and the solids, which can speed etching as well as growth, though a step's values are a lone adatom's. Other atoms first have to leave theirs.", "simulation": "Our own mean-field rate equations, with 15 sites a nm² and nothing fitted to measurements, ran from the clean face for up to 100 cycles. Residues can go on building up for thousands, so even a growth that isn't marked as still changing may later fall, or stop. By-products never return, one with a metal, Si or B but no C or H leaves no faster than its vapour pressure in that functional allows (where it isn't also a reactant, and the calculated solids and 100 Pa of O2 can make it up; RPBE's is often many powers of ten above the others', and can give false etching), and the face keeps its structure. In a cycle, residues stay on top and block the face, and a solid that their chemical potentials favour is only noted. The precursor was also run by itself, on the steps that all its cycles on this face share, and once more with its metal's carbides, nitrides, oxides and phosphides free to grow and one atomic layer of the film within reach. Any carbon of its own can also become graphite, with no barrier, in a third such run, and in no other. In those three its own O, and its N except on a nitride, are crowded as its other fragments are. No other solid has a surface of its own, so the model can miss the growth of an oxide that ends a real window. The cycles ended sooner only where they repeated exactly, or were very slow to integrate. Any others are marked as still changing if their deposit varied by over 5% plus 0.005 atoms a nm² in the last 30, unless they swing. A swing's mean can depend on the time steps. The metal and each calculated compound of the film's two elements can grow, with no barrier to nucleation or to mixing, though a bare metal atom reaches a compound only through its pure solid, and one atomic layer of the earlier film can react in each cycle, or in the whole of a reactant's run by itself. Many windows rest on that depth. Bare foreign adatoms that are under 1e-20 a site name no solid, unless the face also holds islands of them, or bare carbon chains.", "crowding": "A fragment's binding weakens as in DFT's layers of it, or of one with the same two or more atoms other than H, and steeply beyond the densest, which a small cell can make too sharp for a large ligand. Any other, and NH3, is raised by the layer's spreading pressure times its van der Waals footprint, and if it's volatile by at most its binding. Any attraction in DFT's layers is left out, unless single atoms gather into islands. A gas with a calculated vapour pressure counts as volatile above 1e-4 Pa, a sharp switch that can itself start or stop the growth. Only this cycle's own layers lend their curves, so another cycle on this face may crowd the same fragment differently. A molecule that may lie on top of the layer takes almost no room, so one that evaporates slowly can pile up past a layer. A metal complex's saddle is raised as its reactants are, and any other by the mean of its two sides. There are no hydrogen bonds between unlike species, so NH3 and H2O are hindered too much. In 5678 of our rev-vdW-DF2 calculations of a fragment or a saddle in a layer of another, made after this rule was chosen, the mean rise was 0.52 eV, and 0.80 eV by this rule, whose mean error was 0.50 eV (77% of the rises' mean size). 40% of those layers were of O, CO, Cl or F, and 75% on pure metals. A full layer can jam, since a step's products need their whole size in it, which can give a false lack of growth. Growth can be very sensitive to those sizes: making one residue 7% smaller cut one cycle's a hundredfold, and giving fragments that differ only in H their own sizes, in place of one, moved some onsets by over 200 K, in several functionals alike. The model also assumes that H crowds only H, that bare metal atoms crowd only each other, that a co-reactant's own O, N, halogen, Si, B, Al or Zn species crowd only each other (but for O beside a halide or oxide precursor), and that all the rest crowd each other. In DFT's layers those groups do crowd each other. The assumption stands in for a real layer's defects and for reactions on top of it, so the groups' amounts can add up to more than a real face holds. One further run has a single group. Where a layer was calculated in two cells, and its lone fragment binds more strongly in the wider one than in the narrower, that gain is left out, as is any smaller repulsion."}, "checks_against_measurements": ["This model missed our pass mark against published processes (70% of each outcome right, and temperatures within 50 K, better than guessing their median and 75% in order). So did an earlier version, whose cases guided its changes. It ran at its own doses, on flat faces, and is fitted to no case, but wasn't built blind to any. Growth counted, self-limited or not, at any temperature that the paper tried, unless one foreign solid stayed favoured. The figures are rev-vdW-DF2's. Its new cases are too few for a pass. Of 6 processes that grew the metal, it grew it in 3, but all of those are just old cases with one more dose. In 6 that grew an oxide or a nitride, it grew no metal, but nothing else either. For 7 precursors, its temperatures of decomposition were a mean 219 K from the published ones (42% of the absolute temperature; +162 K with its sign), or 120 K (23%; +40 K) if their carbon can become graphite, against 85 K for guessing their median. Many of the published ones are only upper bounds, and one is disputed. On the old cases, which are no test of the changes, it grew the metal in 19 of the 24 that did (RPBE in 4, and rev-vdW-DF2 in 2 if every adsorbate crowds every other), and wrongly in 3 of the 11 that didn't. It was off by 78 K (16%; +58 K) in 18 lowest reported temperatures of growth, against 47 K for guessing, and by 267 K (50%; +255 K) in 8 of decomposition, or 126 K (24%; +37 K) with graphite, against 86 K. Temperatures outside 50 to 650 °C count as those ends, and without graphite 9 of the 15 precursors didn't decompose below 650 °C. Most of the processes that grew the metal burn the ligands of Ru, Rh or Ir, and none confirms the model's growth from a chloride, or of a silicide or an aluminide.", "The model also missed our pass mark on published processes for Co, Cu, Ni, Pt, W and four nitrides, with no silicide or aluminide among them. They were listed beforehand, but the model was then changed after runs on closely related cycles, and a few weren't calculated. In rev-vdW-DF2 it grew the metal in 13 of 15 that did (7 if every adsorbate crowds every other, and 4 in RPBE), though two of those were only a Cu precursor's own decomposition. The count stayed at 13 until more of nitrogen's steps were added, which made it 14, but that came after these results had been seen, so the gain is no test. It grew the metal in just 2 of 12 more that had been set aside as poorer tests. It grew a conducting nitride in 2 of 10 that did, and only from 450 °C. Of 28 that gave an oxide, another nitride or nothing, it wrongly grew the conductor in 11 (4 with that crowding), and nothing in 14. With O₂ or O₃ as the only co-reactant, all 12 processes of Co, Cu, Ni and W really gave oxides, but it gave the metal in 7. It was off by a mean 122 K (23% of the absolute temperature; +89 K with its sign) in 11 lowest reported temperatures of growth, most of all on the nitrides, against 79 K for guessing their median. In 11 temperatures of decomposition, many only bounds and none on Cu or Ni, it was off by 264 K (51%; +264 K), or 135 K (26%; +84 K) with graphite, against 66 K. Those figures count as 650 °C the 2 that didn't grow below that, and the 7 that didn't decompose (1 with graphite).", "Against the tabulated enthalpies of 26 whole reactions of 12 precursors (halides, carbonyls and RuO₄), for each molecule of precursor, the mean absolute error was 1.57 eV (47% of the mean size) in rev-vdW-DF2, 1.59 (47%) in r²SCAN+rVV10, 1.94 (57%) in optB88-vdW and 1.76 (52%) in RPBE. Every one was too far uphill in every method, so the methods' spread doesn't show this error. VASP repeated three of them in all but RPBE, and was a further 0.05 to 0.36 eV uphill (2% to 13% of the error). In rev-vdW-DF2, 93 differences between them of over 0.3 eV (5.1 on average) were 15% off, and 95% had the right sign. So rev-vdW-DF2 missed our pass mark (0.5 eV and 15%). For 3 that burn two precursors' ligands, the mean absolute error was 5.53 eV (8.9% of the mean size) in rev-vdW-DF2, 4.46 (7.1%) in r²SCAN+rVV10, 5.67 (9.1%) in optB88-vdW and 4.88 (7.8%) in RPBE. So rev-vdW-DF2 missed our pass mark (the same).", "Against 15 barriers of small molecules on Ru, Rh, Ir and NiAl, derived from measurements (three are those of functionals that match molecular beams, one of them RPBE), the mean absolute error was 0.41 eV (46% of the mean size) in rev-vdW-DF2, 0.50 (55%) in r²SCAN+rVV10, 0.35 (39%) in optB88-vdW and 0.16 (18%) in RPBE. On average rev-vdW-DF2 put the 7 from the gas 0.56 eV (77%) too low, the 5 splittings on the surface 0.29 eV (31%) too low and the 3 recombinations 0.28 eV (22%) too high. In rev-vdW-DF2, 29 differences between them of over 0.2 eV (0.87 on average) were 58% off, and 86% had the right sign. So rev-vdW-DF2 missed our pass mark (0.2 eV and 25%, with differences under 50% off and 85% right in sign). RPBE met it. Trends between faces are barely tested. No measured case had a halogen, a precursor or a large ligand, or was on Mo or a silicide.", "Against 9 binding energies of H, O and small molecules on Ru, Rh and Ir, derived from measurements, the mean absolute error was 0.33 eV (29% of the mean size) in rev-vdW-DF2, 0.49 (43%) in r²SCAN+rVV10, 0.33 (29%) in optB88-vdW and 0.29 (25%) in RPBE. In rev-vdW-DF2, all of them were too strong. RPBE's error is mostly that of NH₃ and two alkanes, which it binds too weakly or not at all. In rev-vdW-DF2, 7 differences between them of over 0.2 eV (0.61 on average) were 25% off, and 100% had the right sign. So rev-vdW-DF2 missed our pass mark (0.2 eV and 25%, with differences under 50% off and 85% right in sign). Trends between faces are barely tested. No measured case had a halogen, a precursor or a large ligand, or was on Mo or a compound."], "this_network": {"fragments": 86, "steps": {"with a saddle": 112, "with no saddle on their lowest proposed path": 2, "with an estimated top": 1, "dropped, since a fragment of theirs falls apart by itself": 1}, "layers": 15}, "how_steps_are_given": "Each functional's list is the reaction energy and the barrier (electronic, in eV), and log10 of the rate constant per second at 200, 300 and 400 °C. All are for the bare face, and count from reactants that lie apart, so crowding changes them. A rate is the constant times each reactant's coverage, and a landing's is for one site at its dose's pressure. The bonds and the prefactor are rev-vdW-DF2's, and the prefactor goes with the electronic barrier at 300 °C. The lists of fastest steps rank only scissions, chosen transfers and desorption, and not additions or most other reverse steps, which may be faster.", "cycle": {"simulation": "rev-vdW-DF2's at 200 °C", "outcome": "self-limited growth, off the film's composition, with solid C favoured; a dose converts or removes nearly all of the main solid within reach, so the amounts may depend on that assumed depth", "its last cycle's balance for each Cu atom, to two figures, without traces but with side reactions, which an endless supply of gas can make huge": "Cu(P(CH3)3)Cp(g) + 12000 [Al(CH3)2Cl]2(g) + 15000 Al(CH3)2Cl(g) → 0.31 Cu3Al(s) + 0.057 Cu(s) + 0.26 Al(CH3)2Cp(g) + 0.16 AlCpCl2(g) + 0.17 AlCp(g) + 19000 Al(CH3)3(g) + 19000 Al(CH3)Cl2(g) + 2 AlCl3(g) + 0.41 CpH(g) + P(CH3)3(g) + 0.95 C2H4(g) + 0.74 H2(g)", "route": "One closed route along that cycle's net flows, for one unit of Cu3Al. Others run beside it, so its net reaction needn't be the balance. On balance this route takes up no H2.", "net": {"reaction": "3 Cu(P(CH3)3)Cp(g) + 3/2 [Al(CH3)2Cl]2(g) → Cu3Al(s) + Al(CH3)2Cp(g) + AlCl3(g) + 2 CpH(g) + 3 P(CH3)3(g) + 2 C2H4(g) + H2(g)", "electronic energy, and free energy at 200, 300 and 400 °C with each gas at 1 bar, in eV": {"rev-vdW-DF2": [2.42, -1.32, -2.01, -2.67], "r²SCAN+rVV10": [2.96, -0.78, -1.47, -2.13], "optB88-vdW": [2.55, -1.19, -1.87, -2.54], "RPBE": [2.07, -1.67, -2.35, -3.02]}, "agreement": "The functionals agree on the sign at 300 °C, where they differ by up to 0.88 eV, or 46% of its mean size.", "by_other_methods": {"about": "Enthalpy at 298 K, partly from measurement. The gases and the solid's free atoms are in each method, in Gaussians, with rev-vdW-DF2's vibrations. The atoms condense by their elements' measured enthalpies of sublimation (CRC Handbook, 2000), and a compound forms from its elements in rev-vdW-DF2. It has no spin–orbit coupling, whose lowering of a heavy atom would put deposition further downhill. No rate or simulation uses it. Against the tabulated enthalpies of 12 reductions of gaseous halides and oxides by H₂, the mean absolute error was 0.46 eV (20% of the mean size) in ωB97M-V, 0.55 (23%) in ωB97M(2) and 0.35 (15%) in CCSD(T). So ωB97M-V missed our pass mark (0.5 eV and 15%). On the 26 reactions by which the slabs' methods were checked, the mean absolute error was 0.72 eV (21% of the mean size) in ωB97M-V, 0.85 (25%) in ωB97M(2) and 0.32 (9.4%) in CCSD(T). On the 3 that burn ligands, the mean absolute error was 1.68 eV (2.7% of the mean size) in ωB97M-V, 1.68 (2.7%) in ωB97M(2) and 0.32 (2.1%) in CCSD(T) (on the 1 that gave a value). No scored case had Rh or Ir.", "enthalpy_at_25_°C_eV": {"CCSD(T)": 4.14, "ωB97M-V": 2.88, "ωB97M(2)": 4.38}}}, "doses": [{"dose": "Cu(P(CH3)3)Cp", "sum": "3 Cu(P(CH3)3)Cp(g) → 3 Cu(s) + 2 CpH(g) + 3 P(CH3)3(g) + cyclo[CCCHCHCH]*", "steps": [{"step": "Cu(P(CH3)3)Cp(g) → Cu(P(CH3)3)(Cp)*", "times": "3", "rev-vdW-DF2": [-1.72, 0.0, 3.8, 3.7, 3.7], "r²SCAN+rVV10": [-1.92, 0.0, 3.8, 3.7, 3.7], "optB88-vdW": [-1.87, 0.0, 3.8, 3.7, 3.7], "RPBE": [-0.32, 0.0, 1.7, 1.3, 1.1]}, {"step": "Cu(P(CH3)3)(Cp)* → Cu(P(CH3)3)* + (Cp)*", "times": "3", "rev-vdW-DF2": [-0.94, 0.06, 11.7, 11.8, 11.9], "r²SCAN+rVV10": [-1.16, 0.03, 12.0, 12.1, 12.2], "optB88-vdW": [-0.83, 0.06, 11.7, 11.8, 11.9], "RPBE": [-0.85, 0.1, 11.3, 11.5, 11.6], "bonds_at_the_saddle": "Cu–C 2.54 Å", "log10_prefactor": 12.4}, {"step": "Cu(P(CH3)3)* → Cu* + P(CH3)3*", "times": "3", "rev-vdW-DF2": [0.28, 0.69, 5.2, 6.5, 7.3], "r²SCAN+rVV10": [0.28, 4.6, 6.0, 7.0], "optB88-vdW": [0.3, 0.7, 5.1, 6.4, 7.3], "RPBE": [0.29, 0.77, 4.3, 5.7, 6.7], "bonds_at_the_saddle": "Cu–P 2.63 Å", "log10_prefactor": 12.5}, {"step": "(Cp)* → cyclo[CCHCHCHCH]* + H*", "rev-vdW-DF2": [0.3, 1.46, -0.9, 1.5, 3.3], "r²SCAN+rVV10": [0.29, 1.49, -1.3, 1.2, 3.0], "optB88-vdW": [0.26, 1.5, -1.4, 1.2, 3.0], "RPBE": [0.31, 1.38, -0.1, 2.2, 3.8], "bonds_at_the_saddle": "C–H 1.80 Å", "log10_prefactor": 14.4}, {"step": "cyclo[CCHCHCHCH]* → cyclo[CCCHCHCH]* + H*", "rev-vdW-DF2": [0.25, 1.39, 0.0, 2.3, 4.0], "r²SCAN+rVV10": [0.05, 1.38, 0.2, 2.4, 4.0], "optB88-vdW": [0.28, 1.4, -0.1, 2.2, 3.8], "RPBE": [0.34, 1.38, 0.1, 2.4, 4.0], "bonds_at_the_saddle": "C–H 1.67 Å", "log10_prefactor": 14.6}, {"step": "(Cp)* + H* → CpH*", "times": "2", "rev-vdW-DF2": [0.37, 0.92, 3.8, 5.4, 6.6], "r²SCAN+rVV10": [0.47, 1.13, 1.6, 3.6, 5.1], "optB88-vdW": [0.37, 0.94, 3.6, 5.3, 6.5], "RPBE": [0.43, 0.79, 5.2, 6.7, 7.7], "bonds_at_the_saddle": "C–H 1.49 Å", "log10_prefactor": 13.6}, {"step": "CpH* → CpH(g)", "times": "2", "rev-vdW-DF2": [0.69, 0.69, 11.2, 12.3, 13.1], "r²SCAN+rVV10": [0.94, 0.94, 8.5, 10.1, 11.2], "optB88-vdW": [0.69, 0.69, 11.2, 12.3, 13.1], "RPBE": [-0.35, 0.0, 13.0, 13.1, 13.1], "log10_prefactor": 18.4}, {"step": "P(CH3)3* → P(CH3)3(g)", "times": "3", "rev-vdW-DF2": [1.22, 1.22, 4.3, 6.4, 7.8], "r²SCAN+rVV10": [1.46, 1.46, 1.7, 4.3, 6.0], "optB88-vdW": [1.22, 1.22, 4.4, 6.4, 7.8], "RPBE": [0.47, 0.47, 12.4, 13.0, 13.1], "log10_prefactor": 17.1}, {"step": "Cu* → Cu(s)", "times": "3", "reaction_energy_eV": {"rev-vdW-DF2": 0.0, "r²SCAN+rVV10": 0.02, "optB88-vdW": -0.02, "RPBE": 0.13}}]}, {"dose": "Al(CH3)2Cl", "sum": "3 Cu(s) + 3/2 [Al(CH3)2Cl]2(g) + cyclo[CCCHCHCH]* → Cu3Al(s) + Al(CH3)2Cp(g) + AlCl3(g) + 2 C2H4(g) + H2(g)", "steps": [{"step": "[Al(CH3)2Cl]2(g) → 2 Al(CH3)2Cl*", "times": "3/2", "rev-vdW-DF2": [-1.21, 0.0, 4.4, 2.6, 1.0], "r²SCAN+rVV10": [-1.53, 0.0, 4.7, 3.8, 2.2], "optB88-vdW": [-1.27, 0.0, 4.5, 3.0, 1.4], "RPBE": [-0.01, 0.0, -2.3, -3.7, -4.7]}, {"step": "Al(CH3)2Cl* → Al(CH3)2* + Cl*", "rev-vdW-DF2": [0.12, 0.12, 12.7, 12.8, 12.9], "r²SCAN+rVV10": [0.08, 0.08, 13.0, 13.1, 13.1], "optB88-vdW": [0.13, 0.13, 12.6, 12.8, 12.9], "RPBE": [0.06, 0.06, 12.7, 12.8, 12.9], "bonds_at_the_saddle": "Al–Cl 3.29 Å", "log10_prefactor": 13.8}, {"step": "Al(CH3)2Cl* → Al(CH3)Cl* + CH3*", "times": "2", "rev-vdW-DF2": [0.03, 0.44, 7.8, 8.6, 9.2], "r²SCAN+rVV10": [-0.02, 0.47, 7.6, 8.4, 9.0], "optB88-vdW": [0.07, 0.45, 7.7, 8.5, 9.1], "RPBE": [0.03, 0.49, 7.3, 8.2, 8.8], "bonds_at_the_saddle": "Al–C 2.74 Å", "log10_prefactor": 12.5}, {"step": "CH3* → CH2* + H*", "times": "4", "rev-vdW-DF2": [0.57, 1.35, -0.9, 1.4, 3.0], "r²SCAN+rVV10": [0.5, 1.33, -0.6, 1.6, 3.2], "optB88-vdW": [0.6, 1.42, -1.6, 0.8, 2.5], "RPBE": [0.72, 1.47, -2.1, 0.4, 2.2], "bonds_at_the_saddle": "C–H 1.92 Å", "log10_prefactor": 13.3}, {"step": "cyclo[CCCHCHCH]* + H* → cyclo[CCHCHCHCH]*", "rev-vdW-DF2": [-0.25, 1.14, 1.7, 3.8, 5.3], "r²SCAN+rVV10": [-0.05, 1.33, -0.3, 2.1, 3.8], "optB88-vdW": [-0.28, 1.13, 3.9, 5.3], "RPBE": [-0.34, 1.04, 2.7, 4.6, 6.0], "bonds_at_the_saddle": "C–H 1.67 Å", "log10_prefactor": 13.8}, {"step": "cyclo[CCHCHCHCH]* + H* → (Cp)*", "rev-vdW-DF2": [-0.3, 1.15, 1.5, 3.7, 5.2], "r²SCAN+rVV10": [-0.29, 1.2, 1.0, 3.3, 4.8], "optB88-vdW": [-0.26, 1.24, 0.6, 2.9, 4.6], "RPBE": [-0.31, 1.07, 2.4, 4.4, 5.8], "bonds_at_the_saddle": "C–H 1.80 Å", "log10_prefactor": 13.8}, {"step": "Al(CH3)2* + (Cp)* → Al(CH3)2(Cp)*", "rev-vdW-DF2": [0.06, 0.43, 7.4, 8.2, 8.7], "r²SCAN+rVV10": [0.12, 0.46, 7.0, 7.9, 8.5], "optB88-vdW": [0.02, 0.39, 7.7, 8.5, 9.0], "RPBE": [0.13, 0.44, 7.3, 8.1, 8.6], "bonds_at_the_saddle": "Al–C 2.88 Å", "log10_prefactor": 11.9}, {"step": "Al(CH3)2(Cp)* → Al(CH3)2Cp(g)", "rev-vdW-DF2": [1.23, 1.23, 5.2, 7.4, 8.9], "r²SCAN+rVV10": [1.45, 1.45, 2.9, 5.4, 7.2], "optB88-vdW": [1.3, 1.3, 4.5, 6.8, 8.3], "RPBE": [0.04, 0.04, 13.0, 13.1, 13.1], "log10_prefactor": 18.2}, {"step": "2 CH2* → C2H4*", "times": "2", "rev-vdW-DF2": [-0.33, 0.53, 6.7, 7.7, 8.5], "r²SCAN+rVV10": [-0.13, 0.47, 7.4, 8.3, 9.0], "optB88-vdW": [-0.36, 0.57, 6.3, 7.4, 8.2], "RPBE": [-0.41, 0.47, 7.4, 8.3, 9.0], "bonds_at_the_saddle": "C–C 2.29 Å", "log10_prefactor": 12.4}, {"step": "C2H4* → C2H4(g)", "times": "2", "rev-vdW-DF2": [0.51, 0.51, 11.4, 12.2, 12.8], "r²SCAN+rVV10": [0.61, 0.61, 10.3, 11.4, 12.1], "optB88-vdW": [0.55, 0.55, 10.9, 11.8, 12.5], "RPBE": [-0.09, 0.0, 13.0, 13.1, 13.1], "log10_prefactor": 16.7}, {"step": "2 H* → H2*", "rev-vdW-DF2": [0.45, 1.13, 3.9, 5.4], "r²SCAN+rVV10": [0.78, 1.2, 1.1, 3.3, 4.8], "optB88-vdW": [0.41, 1.2, 1.1, 3.3, 4.9], "RPBE": [0.34, 1.17, 1.5, 3.6, 5.1], "bonds_at_the_saddle": "H–H 1.23 Å", "log10_prefactor": 13.9}, {"step": "H2* → H2(g)", "rev-vdW-DF2": [0.04, 0.04, 11.5, 11.4, 11.4], "r²SCAN+rVV10": [0.04, 0.04, 11.6, 11.5, 11.4], "optB88-vdW": [0.06, 0.06, 11.4, 11.3, 11.3], "RPBE": [-0.01, 0.0, 12.1, 11.9, 11.7], "log10_prefactor": 11.8}, {"step": "Al(CH3)Cl* + Cl* → Al(CH3)Cl2*", "times": "2", "rev-vdW-DF2": [-0.05, 0.03, 12.4, 12.4, 12.5], "r²SCAN+rVV10": [-0.01, 0.06, 12.1, 12.2, 12.3], "optB88-vdW": [-0.08, 0.0, 12.9, 12.8, 12.8], "RPBE": [0.01, 0.02, 12.3, 12.4, 12.5], "bonds_at_the_saddle": "Al–Cl 3.17 Å", "log10_prefactor": 12.7}, {"step": "Al(CH3)Cl2* → AlCl2* + CH3*", "times": "2", "rev-vdW-DF2": [0.22, 0.55, 6.6, 7.6, 8.3], "r²SCAN+rVV10": [0.18, 0.59, 6.2, 7.3, 8.0], "optB88-vdW": [0.23, 0.56, 6.6, 7.6, 8.3], "RPBE": [0.14, 0.55, 6.7, 7.6, 8.3], "bonds_at_the_saddle": "Al–C 2.04 Å", "log10_prefactor": 12.5}, {"step": "AlCl2* → AlCl* + Cl*", "rev-vdW-DF2": [-0.06, 0.3, 9.2, 9.7, 10.1], "r²SCAN+rVV10": [-0.18, 0.26, 9.6, 10.1, 10.4], "optB88-vdW": [0.01, 0.36, 8.5, 9.2, 9.6], "RPBE": [-0.15, 0.3, 9.2, 9.7, 10.1], "bonds_at_the_saddle": "Al–Cl 2.88 Å", "log10_prefactor": 12.3}, {"step": "AlCl* → Al* + Cl*", "rev-vdW-DF2": [-0.01, 0.39, 8.1, 8.8, 9.3], "r²SCAN+rVV10": [-0.15, 0.49, 7.1, 8.0, 8.6], "optB88-vdW": [0.01, 0.41, 7.9, 8.7, 9.2], "RPBE": [0.17, 0.57, 6.2, 7.2, 8.0], "bonds_at_the_saddle": "Al–Cl 2.67 Å", "log10_prefactor": 12.2}, {"step": "AlCl2* + Cl* → AlCl3*", "rev-vdW-DF2": [-0.02, 0.05, 12.1, 12.1, 12.2], "r²SCAN+rVV10": [-0.01, 0.04, 12.1, 12.2, 12.3], "optB88-vdW": [-0.06, 0.0, 12.6, 12.6, 12.6], "RPBE": [-0.02, 0.04, 12.2, 12.2, 12.3], "bonds_at_the_saddle": "Al–Cl 3.07 Å", "log10_prefactor": 12.6}, {"step": "AlCl3* → AlCl3(g)", "rev-vdW-DF2": [1.56, 1.56, 0.1, 2.8, 4.7], "r²SCAN+rVV10": [1.78, 1.78, -2.2, 0.9, 3.1], "optB88-vdW": [1.61, 1.61, -0.4, 2.4, 4.3], "RPBE": [0.78, 0.78, 8.4, 9.7, 10.6], "log10_prefactor": 16.6}, {"step": "3 Cu(s) + Al* → Cu3Al(s)", "reaction_energy_eV": {"rev-vdW-DF2": -0.78, "r²SCAN+rVV10": -0.77, "optB88-vdW": -0.75, "RPBE": -0.78}}]}]}, "competing_reactions": {"fastest_steps_of_each_reactant_and_ligand": {"Cu(P(CH3)3)(Cp)*": [{"step": "Cu(P(CH3)3)(Cp)* → Cu(P(CH3)3)* + (Cp)*", "values": "as above"}, {"step": "Cu(P(CH3)3)(Cp)* → Cu(Cp)* + P(CH3)3*", "rev-vdW-DF2": [-0.75, 0.57, 7.0, 8.0, 8.7], "r²SCAN+rVV10": [-1.02, 0.66, 6.0, 7.2, 8.0], "optB88-vdW": [-0.61, 0.57, 7.0, 8.0, 8.8], "RPBE": [-0.57, 0.56, 7.0, 8.1, 8.8], "bonds_at_the_saddle": "Cu–P 2.92 Å", "log10_prefactor": 13.0}, {"step": "Cu(P(CH3)3)(Cp)* + H* → Cu(P(CH3)3)* + CpH*", "note": "Its top isn't a converged saddle, but is held where a learned potential's was.", "rev-vdW-DF2": [-0.58, 5.0, 6.4, 7.3], "r²SCAN+rVV10": [-0.69, 0.81, 4.4, 5.8, 6.9], "optB88-vdW": [-0.46, 0.73, 5.1, 6.5, 7.4], "RPBE": [-0.42, 0.69, 5.6, 6.9, 7.8], "log10_prefactor": 12.9}, {"step": "Cu(P(CH3)3)(Cp)* → Cu(P(CH3)3)Cp(g)", "rev-vdW-DF2": [1.72, 1.72, 0.1, 3.1, 5.2], "r²SCAN+rVV10": [1.92, 1.92, -2.0, 1.4, 3.8], "optB88-vdW": [1.87, 1.87, -1.5, 4.1], "RPBE": [0.32, 0.32, 13.0, 13.1, 13.1], "log10_prefactor": 18.3}], "Al(CH3)2Cl*": [{"step": "Al(CH3)2Cl* → Al(CH3)2* + Cl*", "values": "as above"}, {"step": "Al(CH3)2Cl* → Al(CH3)Cl* + CH3*", "values": "as above"}, {"step": "Al(CH3)2Cl* → Al(CH3)2Cl(g)", "rev-vdW-DF2": [1.25, 1.25, 4.3, 6.5, 7.9], "r²SCAN+rVV10": [1.48, 1.48, 4.4, 6.2], "optB88-vdW": [1.3, 1.3, 3.8, 6.0, 7.6], "RPBE": [0.47, 0.47, 12.6, 13.1, 13.1], "log10_prefactor": 17.4}], "H2*": [{"step": "H2* → H2(g)", "values": "as above"}, {"step": "H2* → 2 H*", "rev-vdW-DF2": [-0.45, 0.68, 3.5, 4.6, 5.3], "r²SCAN+rVV10": [-0.78, 0.42, 6.2, 6.8, 7.3], "optB88-vdW": [-0.41, 0.79, 2.3, 3.6, 4.5], "RPBE": [-0.34, 0.83, 2.0, 3.3, 4.3], "bonds_at_the_saddle": "H–H 1.23 Å", "log10_prefactor": 10.6}], "P(CH3)3*": [{"step": "P(CH3)3* → P(CH3)3(g)", "values": "as above"}, {"step": "P(CH3)3* → P(CH3)2* + CH3*", "rev-vdW-DF2": [-0.06, -6.0, -2.7, -0.4], "r²SCAN+rVV10": [-0.16, 1.9, -7.0, -3.6, -1.1], "optB88-vdW": [-0.1, 1.81, -6.0, -2.7, -0.4], "RPBE": [-0.01, 2.01, -8.1, -4.5, -1.9], "bonds_at_the_saddle": "P–C 2.46 Å", "log10_prefactor": 13.2}], "(Cp)*": [{"step": "(Cp)* → cyclo[CCHCHCHCH]* + H*", "values": "as above"}], "CH3*": [{"step": "CH3* → CH2* + H*", "values": "as above"}, {"step": "CH3* → CH3(g)", "rev-vdW-DF2": [2.19, 2.19, -6.5, -2.7, 0.0], "r²SCAN+rVV10": [2.18, 2.18, -6.4, -2.6, 0.1], "optB88-vdW": [2.18, 2.18, -6.4, -2.6, 0.0], "RPBE": [1.79, 1.79, -2.3, 0.8, 2.9], "log10_prefactor": 16.6}]}, "the_precursor_alone": {"about": "One dose and purge of the precursor on the clean face at 400 °C, in rev-vdW-DF2's simulation.", "gases_given_off_less_taken_up_per_nm2": {"Cu(P(CH3)3)Cp(g)": -23, "P(CH3)3(g)": 23, "AlCp(g)": 10, "CpH(g)": 8.5, "H2(g)": 0.024}, "left_on_each_nm2": {"Cu*": 6.5, "cyclo[CCCHCHCH]*": 4.2, "C*": 0.089}, "one_of_its_routes": "Cu(P(CH3)3)Cp(g) → Cu(s) + 2/3 CpH(g) + P(CH3)3(g) + 1/3 cyclo[CCCHCHCH]*", "steps": [{"step": "Cu(P(CH3)3)Cp(g) → Cu(P(CH3)3)(Cp)*", "values": "as above"}, {"step": "Cu(P(CH3)3)(Cp)* → Cu(P(CH3)3)* + (Cp)*", "values": "as above"}, {"step": "Cu(P(CH3)3)* → Cu* + P(CH3)3*", "values": "as above"}, {"step": "(Cp)* → cyclo[CCHCHCHCH]* + H*", "times": "1/3", "values": "as above"}, {"step": "cyclo[CCHCHCHCH]* → cyclo[CCCHCHCH]* + H*", "times": "1/3", "values": "as above"}, {"step": "(Cp)* + H* → CpH*", "times": "2/3", "values": "as above"}, {"step": "CpH* → CpH(g)", "times": "2/3", "values": "as above"}, {"step": "P(CH3)3* → P(CH3)3(g)", "values": "as above"}, {"step": "Cu* → Cu(s)", "values": "as above"}]}, "by_thermodynamics": {"about": "Each reactant's most favourable overall reaction by itself or with the film, whatever its rate, among the calculated solids and this network's gases, by rev-vdW-DF2's free energy at 300 °C.", "Cu(P(CH3)3)Cp": {"reaction": "38/3 CuAl2(s) + Cu(P(CH3)3)Cp(g) → 8/3 Al4C3(s) + 41/3 CuAl(s) + AlP(s) + 7 H2(g)", "electronic energy, and free energy at 200, 300 and 400 °C with each gas at 1 bar, in eV": {"rev-vdW-DF2": [-4.44, -8.19, -8.65, -9.12], "r²SCAN+rVV10": [-5.61, -9.37, -9.83, -10.3], "optB88-vdW": [-6.18, -9.93, -10.39, -10.86], "RPBE": [-0.82, -4.57, -5.03, -5.5]}, "agreement": "The functionals agree on the sign at 300 °C, where they differ by up to 5.36 eV, or 63% of its mean size."}, "Al(CH3)2Cl": {"reaction": "2 CuAl2(s) + Al(CH3)2Cl(g) → 2/3 Al4C3(s) + 1/3 AlCl3(s) + 2 CuAl(s) + 3 H2(g)", "electronic energy, and free energy at 200, 300 and 400 °C with each gas at 1 bar, in eV": {"rev-vdW-DF2": [-0.31, -1.3, -1.39, -1.5], "r²SCAN+rVV10": [-0.48, -1.47, -1.56, -1.67], "optB88-vdW": [-0.62, -1.61, -1.71, -1.81], "RPBE": [1.03, 0.04, -0.05, -0.16]}, "agreement": "The functionals agree on the sign at 300 °C, where they differ by up to 1.66 eV, or 141% of its mean size."}, "H2": "none"}, "decomposition_in_the_gas": {"method": "Single points in Gaussian bases in our DFT code, on PBE0-D3(BJ) structures, for the single steps that a search with the learned potential OrbMol-v2 found likeliest. Saddles have transition-state theory's rates, and bonds that break without one a ceiling, from rejoining at every collision. The rates are for 10 Pa of the vapour in 100 Pa of N2, and are forward ones alone, so less is lost where the products rejoin. Surfaces, chains and routes of several steps aren't counted, and can be far faster. Against 5 measured rates of silanes' and aluminium alkyls' eliminations at high pressure, the rates were off by a mean factor of 18.1 in ωB97M-V, 19.8 in PBE0-D3(BJ) and 86.0 in r²SCAN-D4. As free-energy barriers, in ωB97M-V, 8 differences between them of over 0.2 eV (0.68 on average) were 29% off, and 100% had the right sign. So ωB97M-V missed our pass mark (tenfold, with differences under 50% off and 85% right in sign). No transition metal's rate was checked, nor the slowing at low pressure. These rates aren't in the simulation.", "Cu(P(CH3)3)Cp": {"fastest_at_400_°C": "Cu(P(CH3)3)Cp → CuCp + P(CH3)3", "doubts": ["Some of these results are doubtful; see the notes after them."], "log10 of a ceiling on the calculated channels' forward rate per second at 200, 300 and 400 °C": {"ωB97M-V": [-5.2, -1.2, 1.6], "PBE0-D3(BJ)": [-7.0, -2.7, 0.3], "r²SCAN-D4": [-10.7, -5.7, -2.3], "ωB97M(2)": [-9.4, -4.7, -1.4], "CCSD(T)": [-8.1, -3.6, -0.4]}, "notes_on_the_results": {"doubts": ["ωB97M-V's energy of Cu(P(CH3)3)Cp → CuCp + P(CH3)3 is 26 kJ/mol below CCSD(T)'s 240 (both electronic), so the main value is unsure."]}}, "Al(CH3)2Cl": {"fastest_at_400_°C": "Al(CH3)2Cl → Al(CH3)Cl + CH3", "doubts": ["Some of these results are doubtful; see the notes after them."], "log10 of a ceiling on the calculated channels' forward rate per second at 200, 300 and 400 °C": {"ωB97M-V": [-21.8, -14.8, -9.9], "PBE0-D3(BJ)": [-19.4, -12.7, -8.2], "r²SCAN-D4": [-18.0, -11.5, -7.2], "ωB97M(2)": [-21.3, -14.4, -9.6], "CCSD(T)": [-20.6, -13.8, -9.1]}, "notes_on_the_results": {"doubts": ["The splitting of Al2(CH3)4Cl2 isn't counted as decomposition. In ωB97M-V, 0.942% of the formula units in 10 Pa are single Al(CH3)2Cl at 100 °C, and 100% at 400 °C. The total lacks their reactions with each other, and the oligomers' own channels."]}}, "H2": {"fastest_at_400_°C": "H2 → 2 H", "log10 of a ceiling on the calculated channels' forward rate per second at 200, 300 and 400 °C": {"ωB97M-V": [-39.8, -31.6, -25.8], "PBE0-D3(BJ)": [-38.0, -30.1, -24.5], "r²SCAN-D4": [-39.4, -31.3, -25.6], "ωB97M(2)": [-39.8, -31.6, -25.8], "CCSD(T)": [-40.2, -31.9, -26.1]}}}}, "simulated_growth": {"about": "Simulated every 25 °C. Growth is the metal's atoms a nm² in the last cycle, and counts from 0.15. It's unlimited, as in chemical vapour deposition, if it's over 30 or if a dose of the precursor by itself still deposits over a quarter as much after 200 to 1,900 s of it, on the shared steps, which lack any traps or routes that this cycle's add. That deposit may then still be changing, by tenfold or more. What one reactant deposits otherwise is named at about that share, and etching is a net loss of the metal. Such rates assume an endless supply of gas. Self-limited growth needn't be saturated, since the cycle may clear the residues that stop a reactant by itself. A window is where growth is self-limited, the metal's share of the deposit is within 9 at.% of the film's, the precursor doesn't go on depositing with its residues, and no foreign solid is named. One is named only if it's favoured at the end of every dose (in unlimited growth, of the precursor's), among the elements and the incomplete set of compounds, nearly all binary, that were calculated. The face also has to hold over one atom a nm² of each of its foreign elements, even if only in whole ligands, so a solid may be favoured within a window too. Of several, the one that gains most for each of its atoms is named, though another may be more stable. Where the cycles swing, and no solid passes that test in all of them, one that passes it in over half of them is named. All four functionals put every checked deposition from a halide, a carbonyl or RuO4 too far uphill, by about half of its enthalpy's mean size, so a lack of growth, or etching, may be false even where they agree.", "doubt": "As the precursor lands, a ligand already lets go of much of its hold on the metal, so its binding includes that, and its first barriers aren't those of the whole molecule. Whether a search finds such a form is partly chance, and can make similar precursors' binding differ by over 2 eV. The precursor's carbon has no sink in the model's main runs, so any that stays shuts the face, and limits the growth by assumption. A lack of deposition by the precursor alone, or a window's upper end, is therefore no sign that it's stable. In the other limit, if its carbon can also become graphite with no barrier, which may be too easy, the precursor alone first goes on depositing at 350 °C in rev-vdW-DF2. Only bare C atoms and chains become graphite, so any other fragments can jam the face, and delay that by over 100 K. Growth counts as self-limited at 400 to 650 °C in rev-vdW-DF2, though it's unlimited at a lower temperature. Only thresholds tell the two apart, so it may still rise in step with the dose. At 50 °C in rev-vdW-DF2; 375 °C in r²SCAN+rVV10; 350 °C in optB88-vdW; 125 and 275 °C in RPBE the cycles don't settle, but swing, and their mean is given. Such swings need the model's uniform layer, and may not be real. In rev-vdW-DF2 at 200 and 275 to 400 °C a dose converts or removes nearly all of the main solid in the one layer within reach, so with a deeper reach it might go on. Near or below the simulated amounts of Cu* and Cl*, DFT's layers rebuild the face or react, so their saturation is unsure, and a real face may go on reacting.", "rev-vdW-DF2": {"outcomes": {"50 °C": "self-limited growth, off the film's composition, with solid C favoured", "75 °C": "no growth of CuAl2, with solid C favoured", "100 to 175 °C": "self-limited growth, off the film's composition, with solid C favoured", "200 °C": "self-limited growth, off the film's composition, with solid C favoured; a dose converts or removes nearly all of the main solid within reach, so the amounts may depend on that assumed depth", "225 to 250 °C": "self-limited growth, off the film's composition, with solid C favoured", "275 to 300 °C": "self-limited growth, off the film's composition; a dose converts or removes nearly all of the main solid within reach, so the amounts may depend on that assumed depth", "325 °C": "unlimited growth, off the film's composition, with solid C favoured; a dose converts or removes nearly all of the main solid within reach, so the amounts may depend on that assumed depth", "350 to 375 °C": "unlimited growth, with solid C favoured; a dose converts or removes nearly all of the main solid within reach, so the amounts may depend on that assumed depth", "400 to 650 °C": "self-limited growth, off the film's composition; a dose converts or removes nearly all of the main solid within reach, so the amounts may depend on that assumed depth"}, "°C": [100, 150, 200, 250, 300, 350, 400], "Cu in a cycle": [0.16, 3.7, 9.5, 8.8, 28, 31, 29], "Al in a cycle": [0, 0.06, 3.0, 0.091, 29, 46, 32], "Cu from the precursor alone, with no sink for its carbon": [0, 0.025, 0, 0, 0, 0, 0], "Cu from the precursor alone, if its residues can form solids, and its carbon graphite, with no barrier": [0, 0.025, 0, 0, 0, 0.17, 8.0], "where_the_layer_swings_from_cycle_to_cycle_so_that_the_last_ones'_mean_is_given": "50 °C", "C left in broken ligands by its first dose": [0, 0.53, 9.9, 20, 21, 21, 21]}, "r²SCAN+rVV10": {"outcomes": {"50 to 150 °C": "self-limited growth, off the film's composition, with solid C favoured", "175 °C": "self-limited growth, off the film's composition, with solid C favoured; a dose converts or removes nearly all of the main solid within reach, so the amounts may depend on that assumed depth", "200 °C": "growth, off the film's composition, with solid C favoured; a dose converts or removes nearly all of the main solid within reach, so the amounts may depend on that assumed depth; the co-reactant by itself, from the clean face, goes on depositing its own metal", "225 to 250 °C": "growth, off the film's composition; a dose converts or removes nearly all of the main solid within reach, so the amounts may depend on that assumed depth; the co-reactant by itself, from the clean face, goes on depositing its own metal", "275 to 375 °C": "unlimited growth, off the film's composition, with solid C favoured; a dose converts or removes nearly all of the main solid within reach, so the amounts may depend on that assumed depth; the co-reactant by itself, from the clean face, goes on depositing its own metal", "400 °C": "unlimited growth, with solid C favoured; a dose converts or removes nearly all of the main solid within reach, so the amounts may depend on that assumed depth; the co-reactant by itself, from the clean face, goes on depositing its own metal", "425 to 600 °C": "unlimited growth, off the film's composition, with solid C favoured; a dose converts or removes nearly all of the main solid within reach, so the amounts may depend on that assumed depth; the co-reactant by itself, from the clean face, goes on depositing its own metal", "625 to 650 °C": "the cycles deposit an excess of the co-reactant's metal, off the film's composition; a dose converts or removes nearly all of the main solid within reach, so the amounts may depend on that assumed depth; the co-reactant by itself, from the clean face, goes on depositing its own metal"}, "°C": [100, 150, 200, 250, 300, 350, 400], "Cu in a cycle": [3.0, 7.9, 12, 22, 39, 37, 31], "Al in a cycle": [0, 0.67, 6.3, 19, 520, 2600, 53], "Cu from the precursor alone, with no sink for its carbon": [0, 0.025, 0, 0, 0, 0, 0], "Cu from the precursor alone, if its residues can form solids, and its carbon graphite, with no barrier": [0, 0.025, 0, 0, 0, 0, 0.54], "atoms from Al(CH3)2Cl alone, in one dose after a long exposure of the clean face": [0, 0.28, 6.5, 82, 590, 3000, 11000], "where_the_layer_swings_from_cycle_to_cycle_so_that_the_last_ones'_mean_is_given": "375 °C", "C left in broken ligands by its first dose": [0, 0.21, 6.7, 21, 21, 21, 21]}, "optB88-vdW": {"outcomes": {"50 to 100 °C": "no growth of CuAl2, with solid C favoured", "125 to 200 °C": "self-limited growth, off the film's composition, with solid C favoured", "225 °C": "self-limited growth, off the film's composition", "250 to 325 °C": "self-limited growth, off the film's composition, with solid C favoured", "350 to 650 °C": "self-limited growth, off the film's composition; a dose converts or removes nearly all of the main solid within reach, so the amounts may depend on that assumed depth"}, "°C": [100, 150, 200, 250, 300, 350, 400], "Cu in a cycle": [0.069, 1.9, 4.3, 0.92, 3.9, 15, 17], "Al in a cycle": [0, 0, 0.057, 0, 0, 4.7, 7.1], "Cu from the precursor alone, with no sink for its carbon": [0, 0.029, 0, 0, 0, 0, 0], "Cu from the precursor alone, if its residues can form solids, and its carbon graphite, with no barrier": [0, 0.029, 0, 0, 0.019, 0.89, 16], "where_the_layer_swings_from_cycle_to_cycle_so_that_the_last_ones'_mean_is_given": "350 °C", "C left in broken ligands by its first dose": [0, 0.12, 4.8, 18, 21, 21, 21], "at_100_°C_where_the_cycles_give_no_growth": {"left_on_each_nm2": {"CH3*": 7.1, "Cu*": 6.5, "Cl*": 6.4}, "most_limiting_step": "CH3* → CH2* + H*, in the dose and purge of Al(CH3)2Cl. Its barrier on the bare face is 1.42 eV. Made ten times faster both ways, it raises the growth a few cycles later from 0.069 to 0.5, the most of 13 tried that pile up no residue. Over the last 20 of 200 more cycles the mean growth is 0.51 with that haste, and 0.069 without."}}, "RPBE": {"outcomes": {"50 to 225 °C": "no growth of CuAl2, with solid C favoured", "250 to 275 °C": "self-limited growth, off the film's composition, with solid C favoured", "300 to 350 °C": "self-limited growth, off the film's composition, with solid C favoured; a dose converts or removes nearly all of the main solid within reach, so the amounts may depend on that assumed depth", "375 °C": "self-limited growth, off the film's composition, with solid C favoured", "400 to 500 °C": "growth; a dose converts or removes nearly all of the main solid within reach, so the amounts may depend on that assumed depth; the co-reactant by itself, from the clean face, goes on depositing its own metal", "525 °C": "growth, off the film's composition; the co-reactant by itself, from the clean face, goes on depositing its own metal", "550 to 600 °C": "growth; a dose converts or removes nearly all of the main solid within reach, so the amounts may depend on that assumed depth; the co-reactant by itself, from the clean face, goes on depositing its own metal", "625 °C": "growth, off the film's composition; a dose converts or removes nearly all of the main solid within reach, so the amounts may depend on that assumed depth; the co-reactant by itself, from the clean face, goes on depositing its own metal", "650 °C": "self-limited growth, off the film's composition"}, "°C": [100, 150, 200, 250, 300, 350, 400], "Cu in a cycle": [0.011, 0.034, 0.026, 0.5, 6.1, 8.0, 10], "Al in a cycle": [0, 0, 0, 0.01, 2.7, 8.1, 17], "Cu from the precursor alone, with no sink for its carbon": [0.0072, 0.022, 0, 0.0054, 0.017, 0.03, 0], "Cu from the precursor alone, if its residues can form solids, and its carbon graphite, with no barrier": [0.0072, 0.022, 0, 0.0054, 0.018, 0.072, 0.45], "atoms from Al(CH3)2Cl alone, in one dose after a long exposure of the clean face": [0, 0, 0, 0.0051, 0, 0, 79], "still_changing_in_the_last_cycle": "75 to 100 and 150 to 175 °C", "earlier_cycles_that_did_grow_where_the_last_doesn't,_if_ten_or_more": {"75 °C": 20, "100 °C": 27, "150 °C": 15, "175 °C": 13, "200 °C": 14, "225 °C": 18}, "where_the_layer_swings_from_cycle_to_cycle_so_that_the_last_ones'_mean_is_given": "125 and 275 °C", "C left in broken ligands by its first dose": [0.014, 0.86, 3.9, 3.6, 3.1, 2.7], "at_225_°C_where_the_cycles_give_no_growth": {"left_on_each_nm2": {"Cu*": 6.5, "cyclo[CCCHCHCH]*": 1.6, "Cl*": 0.11, "CuCl*": 0.051}, "most_limiting_step": "Al(CH3)2* → Al(CH3)* + CH3*, in the dose and purge of Al(CH3)2Cl. Its barrier on the bare face is 0.63 eV. Made ten times faster both ways, it raises the growth a few cycles later from 0.098 to 1.1, the most of 27 tried that pile up no residue. Over the last 20 of 200 more cycles the mean growth is 0.87 with that haste, and 0.098 without."}}, "rev-vdW-DF2, if every adsorbate crowds every other": {"50 to 150 °C": "no growth of CuAl2, with solid C favoured", "175 °C": "self-limited growth, off the film's composition, with solid C favoured", "200 to 425 °C": "no growth of CuAl2, with solid C favoured", "450 to 550 °C": "self-limited growth, off the film's composition, with solid C favoured", "575 to 650 °C": "self-limited growth, off the film's composition; a dose converts or removes nearly all of the main solid within reach, so the amounts may depend on that assumed depth"}, "rev-vdW-DF2, if a metal atom can join or leave the film with one halogen, as at a kink": {"50 °C": "self-limited growth, off the film's composition, with solid C favoured", "75 °C": "no growth of CuAl2, with solid C favoured", "100 to 175 °C": "self-limited growth, off the film's composition, with solid C favoured", "200 °C": "self-limited growth, off the film's composition, with solid C favoured; a dose converts or removes nearly all of the main solid within reach, so the amounts may depend on that assumed depth", "225 to 250 °C": "self-limited growth, off the film's composition, with solid C favoured", "275 to 300 °C": "self-limited growth, off the film's composition; a dose converts or removes nearly all of the main solid within reach, so the amounts may depend on that assumed depth", "325 °C": "unlimited growth, off the film's composition, with solid C favoured; a dose converts or removes nearly all of the main solid within reach, so the amounts may depend on that assumed depth", "350 to 375 °C": "unlimited growth, with solid C favoured; a dose converts or removes nearly all of the main solid within reach, so the amounts may depend on that assumed depth", "400 to 650 °C": "self-limited growth, off the film's composition; a dose converts or removes nearly all of the main solid within reach, so the amounts may depend on that assumed depth"}}, "one_simulated_cycle": {"about": "Cycle 56 of rev-vdW-DF2's simulation at 200 °C, on each nm². Only the largest amounts are given.", "doses": [{"dose": "Cu(P(CH3)3)Cp", "gases_given_off_less_taken_up": {"Cu(P(CH3)3)Cp(g)": -9.5, "P(CH3)3(g)": 9.5, "CpH(g)": 3.9, "AlCp(g)": 1.6, "AlCpCl2(g)": 1.3, "Al(CH3)2Cp(g)": 0.57, "C2H2(g)": 0.0087}, "left_after_its_purge": {"Cu*": 6.5, "cyclo[CCCHCHCH]*": 1.9, "Cl*": 0.88, "(Cp)*": 0.12, "Cu(Cp)*": 0.092, "cyclo[CCHCHCHCH]*": 0.068}, "change_in_solids": {"Cu(s)": 20, "Cu3Al(s)": -3.4, "Cu9Al4(s)": -0.023}}, {"dose": "Al(CH3)2Cl", "gases_given_off_less_taken_up": {"Al(CH3)3(g)": 180000, "Al(CH3)Cl2(g)": 180000, "Al(CH3)2Cl(g)": -150000, "[Al(CH3)2Cl]2(g)": -110000, "AlCl3(g)": 19, "C2H4(g)": 8.7, "H2(g)": 6.6}, "left_after_its_purge": {"Cu*": 6.5, "Cl*": 3.5, "CH3*": 2.1, "H*": 0.11, "CuCl*": 0.11}, "change_in_solids": {"Cu(s)": -20, "Cu3Al(s)": 6.4, "Cu9Al4(s)": 0.051}}, {"dose": "H2", "gases_given_off_less_taken_up": {"H2(g)": 0.41, "C2H4(g)": 0.39, "Al(CH3)2Cl(g)": 0.068, "Al(CH3)Cl2(g)": 0.019}, "left_after_its_purge": {"Cu*": 6.5, "Cl*": 3.4, "CH3*": 1.1, "CuCl*": 0.11, "H*": 0.079}, "change_in_solids": {"Cu(s)": 0.26, "Cu3Al(s)": -0.08}}]}, "simulated_window_up_to_400_°C": {"rev-vdW-DF2": "none", "r²SCAN+rVV10": "none", "optB88-vdW": "none", "RPBE": "none", "agreement": "No functional has one.", "rev-vdW-DF2, if every adsorbate crowds every other": "none", "rev-vdW-DF2, if a metal atom can join or leave the film with one halogen, as at a kink": "none", "self-limited growth, without the window's other conditions": {"rev-vdW-DF2": "50, 100 to 300 and 400 °C", "r²SCAN+rVV10": "50 to 175 °C", "optB88-vdW": "125 to 400 °C", "RPBE": "250 to 375 °C"}}}